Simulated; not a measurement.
{"formula": "ZnSe", "space_group": "F-43m", "property": "relaxed structure and ground state", "method": {"name": "revPBE+D3", "program": "dft", "in_general": "The crystal is relaxed with density functional theory in a plane-wave PAW code, using revPBE+D3, with spin. That is revPBE, a GGA functional, with the D3(BJ) correction for dispersion forces. DFT starts from a learned potential's guess (PET-MAD or PET-OMat) where that lies near the starting structure, and from the starting structure too where the guess goes far. A few collinear magnetic orders are tried wherever a moment survives, and the relaxation keeps the starting symmetry unless such an order lowers it. All this is at 0 K, for perfectly ordered crystals, without zero-point energy, spin–orbit coupling or a Hubbard U."}, "values": {"volume_Å3_per_atom": 22.28, "density_g_per_cm3": 5.38, "formation_energy_eV_per_atom": -0.618, "band_gap_eV": 1.49, "least_direct_gap_eV": 1.49, "magnetic_order": "none"}, "structure": {"cell": {"a": 5.628}, "sites": [["Zn", "4a", 0, 0, 0], ["Se", "4c", 0.25, 0.25, 0.25]], "relaxed_in": "revPBE+D3", "starting_structure": "a measured one from the Crystallography Open Database", "before_relaxation": {"space_group": "F-43m", "cell": {"a": 5.668}, "sites": [["Zn", "4a", 0, 0, 0], ["Se", "4c", 0.25, 0.25, 0.25]]}}, "measured": ["Measured at an unlisted temperature: a = 5.668 Å (Wyckoff, Crystal Structures, volume 1, 1963; COD 9008857). The relaxed volume is 2.1% smaller."], "notes_on_the_results": {"notes": ["Relaxed ZnSe: space group F-43m, 2 atoms in the primitive cell, 22.28 Å³ per atom, 5.38 g/cm³", "Neighbours: Zn has 4 Se at 2.44 Å [ZnSe₄ tetrahedron]. Se has 4 Zn at 2.44 Å. The shortest Zn–Zn distance is 3.98 Å.", "Formation energy: −0.618 eV per atom, from hcp Zn (space group P6_3/mmc) and trigonal Se (space group P3_121).", "Magnetism: no moments survive from a start with parallel spins.", "Band gap (revPBE+D3): 1.49 eV, direct, at Γ."]}, "run_times": {"this_calculation": ["revPBE+D3 single point, 2 runs (2 atoms): 1 s (6×6×6 k-mesh, spin-polarised) and 2 s (1,024 k-points) on 4 vCPUs (Intel Xeon).", "revPBE+D3 relaxation (2 atoms, 6×6×6 k-mesh, 4 steps): 3 s on 4 vCPUs (Intel Xeon).", "revPBE+D3 single point with band energies, 2 runs (2 atoms, 6×6×6 k-mesh): 1 s (bands at 68 k-points) and 1 s (bands at 2 k-points) on 4 vCPUs (Intel Xeon).", "s-dftd3, D3 dispersion energies at several volumes (2 atoms): 1 s on 4 vCPUs (AMD EPYC).", "Together these used 36 vCPU-seconds."]}}